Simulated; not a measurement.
{"formula": "Ga3AsSe3", "space_group": "Cm", "property": "lattice thermal conductivity", "of": {"temperature_K": 300}, "method": {"name": "the phonons' Boltzmann equation with three-phonon, four-phonon and isotope scattering, and wave-like tunnelling between branches, on forces from r²SCAN+rVV10", "program": "The DFT code, phono3py 4.13 and FourPhonon 1.3, with our own scripts for the force constants", "known_error": "In our test of r²SCAN near 300 K on 44 crystals that are bonded in three dimensions, it lay typically 13% above single crystals' measured values and 50% above polycrystals', and one in ten was off by a factor of 2."}, "notes": ["The crystal is taken as perfectly ordered, and any mixing of its elements on one kind of site, as in a solid solution, would usually lower the conductivity, and greatly if their masses differ widely.", "The conductivity is a mean over directions, for the perfect lattice as it is at 0 K, whether or not that survives to this temperature.", "The force constants were fitted to the forces in 206 randomly displaced supercells, with Born charges found by perturbation theory with r²SCAN.", "The strongest bonds set the cubic forces' share, which says little of a loosely held atom.", "The carriers' medians are weighted by the heat that each mode carries, and that of the free path needn't be the product of the other two. These medians follow whichever modes still carry the heat, so more scattering can raise them.", "The carriers' speed along a direction is only its part that way, and the figures that name no direction are of the mean.", "Branches are counted from the lowest at each wavevector.", "The phonons' mesh has 1,530 wavevectors, and a listed mode's share of the heat is that of all its equivalent wavevectors together. The modes nearest Γ also stand for the longer waves that the mesh misses, so their shares, and those of the lowest frequencies, depend on the mesh. The four-phonon rates are sampled at random, so the lifetime and share of a mode that is scattered mostly that way can be far off.", "Tunnelling between branches is in the conductivity, and is left out of the shares of the heat and of the medians.", "The grains' walls are taken to scatter every phonon. The values by axis within one grain include tunnelling.", "An element's sites are numbered in the order in which the structure lists them.", "Wavevectors q are in the reciprocal axes of the conventional cell."], "caution": "The crystal's structure or ground state is in some doubt; see the notes after the results.", "values": {"conductivity_W_per_m_K": 8.1, "conductivity_by_axis_W_per_m_K": {"a": 6.5, "b": 12, "c": 6.0}, "principal_conductivities_W_per_m_K": [5.2, 7.0, 12], "isotopically_pure_conductivity_W_per_m_K": 8.4, "conductivity_in_100_nm_grains_W_per_m_K": 4.8, "conductivity_by_axis_within_one_100_nm_grain_W_per_m_K": {"a": 3.5, "b": 7.8, "c": 3.4}, "frequency_below_which_heat_is_carried_in_100_nm_grains_cm-1": {"50%": 61, "90%": 104}, "percent_of_heat_by_the_lowest_three_branches_in_100_nm_grains": 56, "lattice_thermal_diffusivity_mm2_per_s": 5.0, "isochoric_heat_capacity_MJ_per_m3_K": 1.61, "heat_carriers": {"median_free_path_nm": 52, "median_speed_km_per_s": 1.9, "median_lifetime_ps": 29, "percent_of_heat_capacity_that_carries_half_the_heat": 2.4}, "heat_carriers_along_the_best_direction": {"median_speed_km_per_s": 1.5, "median_lifetime_ps": 22, "percent_of_heat_capacity_that_carries_half_the_heat": 2.7}, "heat_carriers_along_the_worst_direction": {"median_speed_km_per_s": 1.4, "median_lifetime_ps": 34, "percent_of_heat_capacity_that_carries_half_the_heat": 0.68}, "frequency_below_which_heat_is_carried_cm-1": {"50%": 48, "90%": 94}, "percent_of_heat_by_frequency_cm-1": {"0 to 20": 12, "20 to 40": 28, "40 to 60": 24, "60 to 80": 17, "80 to 100": 12, "100 to 120": 3, "over 120": 4}, "percent_of_heat_by_branch": {"1": 28, "2": 24, "3": 17, "4": 6, "5": 6, "6": 6, "7 to 21": 13}, "modes_that_carry_the_most_heat": [{"branch": 1, "at": "q = (1/5, 1/17, 0)", "equivalent_wavevectors": 4, "frequency_cm-1": 15, "speed_km_per_s": 2.5, "lifetime_ps": 180, "percent_of_heat": 1.4}, {"branch": 3, "at": "q = (0, 1/17, 0)", "equivalent_wavevectors": 2, "frequency_cm-1": 23, "speed_km_per_s": 4.3, "lifetime_ps": 96, "percent_of_heat": 1.3}, {"branch": 3, "at": "q = (1/5, 0, 0)", "equivalent_wavevectors": 2, "frequency_cm-1": 22, "speed_km_per_s": 4.2, "lifetime_ps": 92, "percent_of_heat": 1.2}, {"branch": 3, "at": "q = (1/5, 1/17, 0)", "equivalent_wavevectors": 4, "frequency_cm-1": 28, "speed_km_per_s": 3.8, "lifetime_ps": 65, "percent_of_heat": 1.2}, {"branch": 3, "at": "q = (0, 0, 1/9)", "equivalent_wavevectors": 2, "frequency_cm-1": 23, "speed_km_per_s": 4.0, "lifetime_ps": 87, "percent_of_heat": 1.1}, {"branch": 1, "at": "q = (0, 0, 1/9)", "equivalent_wavevectors": 2, "frequency_cm-1": 11, "speed_km_per_s": 2.0, "lifetime_ps": 320, "percent_of_heat": 1.1}, {"branch": 1, "at": "q = (0, 1/17, 0)", "equivalent_wavevectors": 2, "frequency_cm-1": 9, "speed_km_per_s": 1.9, "lifetime_ps": 390, "percent_of_heat": 1.0}, {"branch": 2, "at": "q = (1/5, 0, 0)", "equivalent_wavevectors": 2, "frequency_cm-1": 10, "speed_km_per_s": 2.0, "lifetime_ps": 330, "percent_of_heat": 1.0}], "heat_capacity_weighted_anharmonic_linewidth_percent_of_frequency": 0.78, "cubic_forces_at_classical_thermal_displacements_percent_of_harmonic": 17, "four_phonon_percent_of_heat_carrying_phonons_scattering": 17, "tunnelling_percent_of_conductivity": 1}, "structure": {"cell": {"a": 12.975, "b": 3.88, "c": 6.787, "beta": 99.2}, "sites": [["Ga", "2a", 0, 0, 0], ["Ga", "2a", 0.2313, 0, 0.7664], ["Ga", "2a", 0.4937, 0, 0.5056], ["As", "2a", 0.4231, 0, 0.8157], ["Se", "2a", 0.1821, 0, 0.0816], ["Se", "2a", 0.6821, 0, 0.5427], ["Se", "2a", 0.9213, 0, 0.3095]], "relaxed_in": "r²SCAN+rVV10", "starting_structure": "a calculated one, made by putting other elements into a structure from the Materials Project or the Crystallography Open Database and relaxing it with the learned potential PET-OMat"}, "ground_state": {"method": "r²SCAN+rVV10", "program": "dft", "energy_above_hull_meV_per_atom": 10, "magnetic_order": "none"}, "notes_on_the_results": {"notes": ["The direction of the lowest principal value lies 33° from the normal to a and b.", "The conductivity would be 27% higher without four-phonon scattering, and 2% lower in the relaxation-time approximation.", "Our own correction for the longest sound waves, which phono3py's mesh samples poorly, gives 8% of the conductivity.", "By the fitted force constants, the lowest optical mode at Γ is 44 cm⁻¹, moving the atoms mostly along b, with 73% of its kinetic energy on Se (67% on Se1), 16% on Ga (11% on Ga1) and 10% on As; and the lowest mode of the waves that double the cell, at q = (0, 0, 1/2), is 40 cm⁻¹, moving the atoms mostly along b, with 80% of its kinetic energy on Se (64% on Se1 and 13% on Se2) and 18% on Ga (13% on Ga2). Under 40 cm⁻¹ the fit can be off by tens of cm⁻¹, and can hide a weak instability. A mode can be low because its atoms are heavy, so these shares needn't show which atom is held most loosely.", "A separate calculation of its harmonic spectrum, by frozen waves, found no imaginary mode at its own wavevectors.", "The remaining notes are on the crystal's structure and ground state.", "At its size, the gap in r²SCAN+rVV10 is typically 20 to 40% too narrow, by our tests, and can be under half the real one."]}, "run_times": {"this_property": ["Drawing of randomly displaced supercells: 1 s on 4 vCPUs (Intel Xeon).", "r²SCAN+rVV10 single point, 148 runs: from 8 s (28 atoms, 12 k-points) to 25 s (35 atoms, 3×3×3 k-mesh) on 16 vCPUs (AMD EPYC), summing to 28 min.", "r²SCAN+rVV10 single point, 62 runs: from 20 s (21 atoms, 12 k-points) to 32 s (21 atoms, 18 k-points) on 4 vCPUs (AMD EPYC), summing to 26 min.", "r²SCAN DFPT permittivity and Born charges with their ground state (7 atoms, 128 k-points, 363-point k-mesh for the density and further k-points of its own for the field's response): 86 s on 16 vCPUs (AMD EPYC).", "phono3py and FourPhonon, phonon Boltzmann transport with three-phonon scattering and randomly sampled four-phonon processes, after a fit of force constants to given forces (7 atoms, 1,530 three-phonon q-points): 6.0 min on 16 vCPUs (AMD EPYC).", "Together these used 11 vCPU-hours."]}}